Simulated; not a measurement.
{"title": "Solution and diffusion of C in amorphous W₆₄B₂₀N₁₆", "host": "amorphous W₆₄B₂₀N₁₆", "guest": "C", "method": "Plane-wave PAW DFT in VASP 6.6.1, as means over periodic cells of 100 to 120 atoms that learned potentials quenched. The learned potential PET-MAD-S 1.6 mapped the guest's sites and hops. r²SCAN chose among them, and relaxed the lowest site and the highest saddle. PBEsol and RPBE are single points on those structures, scaled to their own volumes of the host, and may themselves prefer others. The searches, relaxations and vibrations used 400 eV, the k-point (¼, ¼, ¼), Gaussian smearing of 0.15 eV and, for most elements, cheaper PAW files. The final single points used 500 eV, a shifted 2×2×2 mesh and smearing of 0.1 eV, extrapolated to none, with the files B_GW, C_GW_new, N_GW_new, W_sv. Atoms were moved without spin. r²SCAN's final run was repeated from starting moments for the glass alone, and for another structure if that or a rough test of its own gained over 0.01 eV. The lower counts, and the other methods have no spin. r²SCAN favours moments, so a few μB in a cell needn't mean that the real glass is magnetic. The potential's own forces on the glass alone were subtracted from it, and we added weak springs against the glass's rearrangements, which it puts too low. Sites and tops were ranked by DFT's single points, less the potential's estimate of their further relaxation, and it also chose the steps of DFT's relaxations. The highest saddle was converged on DFT's forces, has a negative curvature along its mode, and was relaxed to both sides. The energies of the other sites and tops are r²SCAN's single points at structures that the potential relaxed, and so are too high, and can lie over the converged saddle. The chain's neighbours and jumps are all the potential's, and its sample of places is spread evenly over the potential's ranking.", "lab_check": "This sort of case hasn't been checked against measurements. For H in metallic glasses, the same calculation mostly gave barriers that were too high, by 30 to 80%, and too low a D.", "known_errors": "Six cells with H, O or F were repeated in r²SCAN in four ways: on a 3×3×3 mesh, at 600 eV with more exact PAW files, relaxed on the final settings, and in a second program (our DFT code). The activation energy of diffusion moved by at most 0.08 eV or 6%, and the solution energy by at most 0.03 eV or 14% for H, and 0.11 eV or 3% for O and F. The search can err by more. A harder map, from another seed, changed neither energy in three cells with H. In six with O or F it left the solution energy alone, and changed the activation energy by −7 to +3%, or once by −13% through a fall of the glass's own. In three with Cl it moved the solution energy by −0.9 to +0.2 eV (up to 70%), and the activation energy by −8 to +39%. Relaxing four more sites in DFT gave a lower total energy in 2 of 12 cells with O or F, by 8 and 24% of the activation energy, perhaps through falls of the glass's own. No other guest had these tests. They came before a further search, with the guest in each host atom's place, which a cell names if it had it. Between the cells of one glass, the activation energy of diffusion has a standard deviation of about 15%. The solution energy's is 0.06 eV for H in alloys and 0.2 eV in nitrides and carbides (of a typical 0.4 eV), 0.2 to 0.3 eV for N, O and F (about 10%), 0.3 to 0.4 eV for B, C and Cl (35 to 50%), and 0.2, 0.45 and 0.7 eV for He, S and Ar (about 20%). Br's is 0.7 eV, as large as its typical value. A smaller difference between two hosts may be chance.", "the_host": {"cells": "3 periodic cells with no surface, chosen from four or five for a low energy and no strong Bragg peak, though so small a cell can be partly ordered or demixed. Learned potentials quenched them from the melt (NEP89, under 1 GPa, at about 10 and 200 K/ps; PET-MAD-S 1.6 at about 400 K/ps), with springs to keep hot anions from pairing. The learned PET-MAD-S 1.6 annealed each briefly and kept whichever of 630 or more local disturbances, swaps of unlike atoms among them, lowered it, and r²SCAN relaxed it to about zero stress, in our DFT code, which also gave its density and modulus. Such a glass can still settle further, and a deposited film can be more porous, less pure or crystalline.", "atoms_in_a_cell": {"B": 22, "N": 18, "W": 70}, "density_g_cm3": 16.06, "rough_bulk_modulus_GPa": 290.0}, "definitions": "The guest is one added, neutral atom in a cell of fixed size. No atom is taken out, so a slow reaction with the film could end lower. Its solution energy is that of the lowest site found, over the glass and one atom's share of diamond, in the same method. The activation energy of permeation is that of the highest saddle on the lowest chain of hops found that repeats without end, in whichever direction is easiest, from the same zero, and can be negative. That of diffusion is the difference of the two. Both are for a dilute guest that has found the lowest site, with no pores, surfaces or other guests, and none of the three includes vibrations. A chain restores the glass once in each period, so any easier way that leaves it changed, as by trading places with its atoms, is missed. Sites at which the potential shows that the glass has had a fall of its own aren't used. Where DFT still finds that the glass's moves at the site or the saddle lower it without the guest, that energy counts from the lower glass. The guest's own damage can hide such a fall, and none is taken out of the total energies of the chain and the other places. Vibrations are the guest's own, harmonic, with the host held, and at the saddle the two highest count. All three can be real there, since the unstable mode also moves the host. A zero-point term is to be added to its energy. D can be off by several orders of magnitude, and by most when cold. It's the chain's mean squared jump times the quantum harmonic rate from the lowest site over the highest saddle, with no tunnelling, no other sites filled and no other saddles. Its mean over the cells is geometric. A partial volume comes from the rise in pressure and the host's rough bulk modulus, and so does the estimated change at a relaxed volume, which isn't included in any value. Neighbours are at most 15% farther than the nearest atom, or 28% once each distance is divided by the sum of the two covalent radii. atoms_near gives the x, y and z from the guest, in Å, of the atoms within 3.4 Å. Charges are Bader's.", "means_over_the_cells": {"solution_energy_eV": {"r²SCAN": -0.36, "PBEsol": -0.5, "RPBE": -0.34}, "activation_energy_of_permeation_eV": {"r²SCAN": 2.36, "PBEsol": 2.31, "RPBE": 2.21}, "activation_energy_of_diffusion_eV": {"r²SCAN": 2.73, "PBEsol": 2.81, "RPBE": 2.55}, "zero-point_terms_eV": {"r²SCAN": {"activation_energy_of_diffusion": -0.03}}, "log10_of_D_in_m²_per_s": {"25 °C": {"r²SCAN": -52.4, "PBEsol": -53.9, "RPBE": -49.4, "spread": 4.5}, "100 °C": {"r²SCAN": -43.2, "PBEsol": -44.4, "RPBE": -40.8, "spread": 3.6}, "400 °C": {"r²SCAN": -26.8, "PBEsol": -27.5, "RPBE": -25.5, "spread": 2.0}}}, "methods_agree_on_the_sign_of": {"solution_energy": true, "activation_energy_of_permeation": true}, "methods'_spread_as_a_%_of_the_activation_energy_of_diffusion": 10, "by_cell": {"cell 1": {"search": "On the potential, 220 starts, 100 shakes of the lower sites and 830 rough paths gave sites at 146 places over 1 Å apart, and 67 saddles. No saddles were found to join 27 of the paths that were refined, which count by their highest points. Of its 229 minima, 1 wasn't used, as the glass there had made a move that, on the potential, also lowers it without the guest. In its further search for the lowest site, 1139 starts had the guest in a host atom's place, and that atom in a hole beside it.", "solution_energy_eV": {"r²SCAN": -0.27, "PBEsol": -0.32, "RPBE": -0.23}, "activation_energy_of_permeation_eV": {"r²SCAN": 2.17, "PBEsol": 2.11, "RPBE": 2.03}, "activation_energy_of_diffusion_eV": {"r²SCAN": 2.44, "PBEsol": 2.43, "RPBE": 2.26}, "r²SCAN": {"lowest_site": {"neighbours_Å": "W 2.12, W 2.12, W 2.13, W 2.13, W 2.21, W 2.21", "charge_e": -1.62, "cell's_moment_μB": {"with_the_guest": 0.0, "glass_alone": 0.0}, "wavenumbers_per_cm": "569, 714, 733", "partial_volume_Å³": 4.3, "estimated_change_at_a_relaxed_volume_eV": -0.05, "host's_largest_move_Å": "B 0.38", "without_the_guest": "the glass relaxes back", "atoms_near": "W 1.96 -0.12 -0.80; W -0.29 1.99 -0.70; W -1.92 -0.27 0.88; W -0.01 -2.13 0.12; W 0.76 0.67 1.96; W -0.87 -0.33 -2.00; B 2.15 -1.79 0.83; N 0.28 2.66 1.27; B -2.52 1.31 -1.04; B 0.33 1.40 -2.80; N -0.73 -2.49 -1.83"}, "highest_saddle": {"neighbours_Å": "B 1.57, B 1.66, W 2.07, W 2.09, W 2.18", "charge_e": -1.94, "cell's_moment_μB": {"with_the_guest": 0.0, "glass_alone": 0.0}, "wavenumbers_per_cm": "485, 600, 786", "partial_volume_Å³": 7.3, "estimated_change_at_a_relaxed_volume_eV": -0.1, "host's_largest_move_Å": "W 0.67", "without_the_guest": "the glass relaxes to another state, at +0.00 eV on the searches' settings", "atoms_near": "B 0.85 0.24 -1.29; B -0.60 -1.02 -1.16; W -0.17 -1.72 1.13; W -1.03 1.81 0.01; W 1.77 1.15 0.52; N 1.76 -1.75 0.57; W 1.46 -2.02 -1.56; W -0.14 0.82 2.83; W -2.59 0.14 -1.51; N -1.91 1.40 1.90; N -1.10 -1.05 2.88; W 1.03 2.56 -1.78; W -2.46 -2.19 -0.21; W 0.18 -0.12 -3.36"}, "total_energies_over_the_lowest_site's_on_the_searches'_settings_eV": {"an_even_sample_of_the_places": [["1 B, 5 W", 1.2], ["1 B, 6 W", 1.56], ["1 B, 4 W", 1.89], ["1 B, 6 W", 2.21], ["6 W", 2.25], ["1 B, 5 W", 2.4], ["1 N, 6 W", 3.16], ["1 B, 4 W", 3.6], ["1 B, 4 W", 3.44], ["1 N, 5 W", 4.41]], "one_period_of_the_chain": [{"from": "2 B, 4 W", "site_eV": 2.63, "jump_Å": 1.9, "through": "2 B, 3 W", "converged_saddle_eV": 2.59}, {"from": "5 W", "site_eV": 2.21, "jump_Å": 0.7, "through": "6 W", "top_eV": 2.36}, {"from": "6 W", "site_eV": 2.03, "jump_Å": 1.1, "through": "5 W", "top_eV": 2.34}, {"from": "1 B, 5 W", "site_eV": 1.74, "jump_Å": 0.2, "through": "1 B, 5 W", "top_eV": 2.03}, {"from": "1 B, 5 W", "site_eV": 1.68, "jump_Å": 1.7, "through": "1 B, 3 W", "converged_saddle_eV": 2.57}, {"from": "2 B, 5 W", "site_eV": 1.97, "jump_Å": 2.0, "through": "1 B, 4 W", "rough_path's_top_eV": 2.96}, {"from": "1 B, 4 W", "site_eV": 2.1, "jump_Å": 1.4, "through": "1 B, 4 W", "top_eV": 2.66}, {"from": "2 B, 5 W", "site_eV": 1.64, "jump_Å": 1.8, "through": "1 B, 4 W", "top_eV": 2.63}, {"from": "6 W", "site_eV": 0.87, "jump_Å": 2.3, "through": "4 W", "top_eV": 2.43}, {"from": "6 W", "site_eV": 0.22, "jump_Å": 3.3, "through": "1 B, 4 W", "top_eV": 2.55}, {"from": "1 B, 5 W", "site_eV": 1.2, "jump_Å": 1.1, "through": "1 B, 5 W", "top_eV": 2.04}, {"from": "5 W", "site_eV": 1.94, "jump_Å": 1.7, "through": "1 B, 5 W", "top_eV": 2.32}, {"from": "1 B, 5 W", "site_eV": 1.31, "jump_Å": 2.1, "through": "1 B, 4 W", "top_eV": 2.7}, {"from": "1 B, 5 W", "site_eV": 1.71, "jump_Å": 2.0, "through": "1 B, 3 W", "rough_path's_top_eV": 2.34}, {"from": "2 B, 5 W", "site_eV": 1.73, "jump_Å": 1.4, "through": "2 B, 3 W", "top_eV": 2.6}, {"from": "2 B, 4 W", "site_eV": 2.28, "jump_Å": 0.6, "through": "2 B, 4 W", "top_eV": 2.62}]}}}, "cell 2": {"search": "On the potential, 220 starts, 100 shakes of the lower sites and 475 rough paths gave sites at 152 places over 1 Å apart, and 53 saddles. No saddles were found to join 9 of the paths that were refined, which count by their highest points. In its further search for the lowest site, 1147 starts had the guest in a host atom's place, and that atom in a hole beside it.", "solution_energy_eV": {"r²SCAN": -0.45, "PBEsol": -0.72, "RPBE": -0.5}, "activation_energy_of_permeation_eV": {"r²SCAN": 2.32, "PBEsol": 2.39, "RPBE": 2.21}, "activation_energy_of_diffusion_eV": {"r²SCAN": 2.77, "PBEsol": 3.1, "RPBE": 2.7}, "r²SCAN": {"lowest_site": {"neighbours_Å": "W 2.06, W 2.08, W 2.12, W 2.25, W 2.26", "charge_e": -1.42, "cell's_moment_μB": {"with_the_guest": 0.0, "glass_alone": 0.0}, "wavenumbers_per_cm": "496, 516, 723", "partial_volume_Å³": 1.8, "estimated_change_at_a_relaxed_volume_eV": -0.02, "host's_largest_move_Å": "B 4.08", "without_the_guest": "the glass relaxes to another state, at +0.12 eV on the searches' settings", "atoms_near": "W -0.62 1.92 0.41; W 1.19 -1.70 0.02; W -1.77 -0.77 0.89; W -0.85 -0.83 -1.92; W 0.61 0.08 2.17; N 2.34 -0.40 1.27; N -0.21 0.84 -2.91; N -0.03 2.05 2.39; N 0.18 3.00 -1.38; N 2.43 0.95 -2.08; W 3.36 0.31 -0.39"}, "highest_saddle": {"neighbours_Å": "W 1.95, W 1.97, W 2.04, W 2.48", "charge_e": -1.25, "cell's_moment_μB": {"with_the_guest": 0.0, "glass_alone": 0.0}, "wavenumbers_per_cm": "179i, 549, 875", "partial_volume_Å³": 10.1, "estimated_change_at_a_relaxed_volume_eV": -0.16, "host's_largest_move_Å": "W 0.74", "without_the_guest": "the glass relaxes back", "atoms_near": "W 1.56 -0.79 -0.86; W -0.95 1.57 0.71; W -0.32 -1.48 1.38; N 1.31 1.09 -1.76; W -0.65 0.75 -2.27; B -2.31 -0.24 1.38; W 1.87 -0.08 2.12; N -2.27 -0.56 -1.63; N 2.62 1.16 0.71; W -2.40 -1.91 -0.08; B 0.59 -1.61 -2.77; W 0.65 3.04 -1.00; N 2.64 -1.72 0.98; W -3.14 0.86 -0.53"}, "total_energies_over_the_lowest_site's_on_the_searches'_settings_eV": {"an_even_sample_of_the_places": [["5 W", 1.09], ["6 W", 1.23], ["1 B, 5 W", 1.41], ["1 B, 5 W", 1.81], ["1 B, 4 W", 1.9], ["1 B, 5 W", 2.62], ["1 N, 3 W", 2.6], ["1 N, 4 W", 3.02], ["1 N, 5 W", 3.55], ["1 B, 5 W", 3.72]], "one_period_of_the_chain": [{"from": "4 W", "site_eV": 1.7, "jump_Å": 2.1, "through": "4 W", "converged_saddle_eV": 2.52}, {"from": "6 W", "site_eV": 1.86, "jump_Å": 0.3, "saddle": "none on the potential"}, {"from": "1 B, 7 W", "site_eV": 1.5, "jump_Å": 1.8, "through": "5 W", "rough_path's_top_eV": 2.31}, {"from": "5 W", "site_eV": 1.43, "jump_Å": 1.5, "through": "4 W", "top_eV": 2.03}, {"from": "5 W", "site_eV": 1.77, "jump_Å": 1.2, "through": "5 W", "top_eV": 1.85}, {"from": "1 B, 6 W", "site_eV": 0.76, "jump_Å": 2.7, "through": "1 B, 3 W", "rough_path's_top_eV": 2.21}, {"from": "1 B, 5 W", "site_eV": 1.54, "jump_Å": 1.8, "through": "1 B, 4 W", "converged_saddle_eV": 2.49}, {"from": "5 W", "site_eV": 1.95, "jump_Å": 0.7, "saddle": "none on the potential"}, {"from": "6 W", "site_eV": 2.29, "jump_Å": 1.6, "through": "5 W", "top_eV": 2.47}, {"from": "5 W", "site_eV": 2.4, "jump_Å": 0.9, "through": "4 W", "top_eV": 2.47}, {"from": "5 W", "site_eV": 2.05, "jump_Å": 1.4, "through": "4 W", "top_eV": 2.39}, {"from": "5 W", "site_eV": 1.91, "jump_Å": 1.3, "through": "4 W", "top_eV": 2.04}]}}}, "cell 3": {"search": "On the potential, 220 starts, 100 shakes of the lower sites and 552 rough paths gave sites at 148 places over 1 Å apart, and 64 saddles. No saddles were found to join 18 of the paths that were refined, which count by their highest points. In its further search for the lowest site, 1124 starts had the guest in a host atom's place, and that atom in a hole beside it.", "solution_energy_eV": {"r²SCAN": -0.37, "PBEsol": -0.47, "RPBE": -0.29}, "activation_energy_of_permeation_eV": {"r²SCAN": 2.6, "PBEsol": 2.43, "RPBE": 2.38}, "activation_energy_of_diffusion_eV": {"r²SCAN": 2.97, "PBEsol": 2.91, "RPBE": 2.67}, "r²SCAN": {"lowest_site": {"neighbours_Å": "B 1.63, W 2.22, W 2.23, W 2.28, W 2.32, W 2.33, W 2.33", "charge_e": -1.73, "cell's_moment_μB": {"with_the_guest": 0.0, "glass_alone": 0.0}, "wavenumbers_per_cm": "477, 571, 687", "partial_volume_Å³": 1.5, "estimated_change_at_a_relaxed_volume_eV": -0.01, "host's_largest_move_Å": "B 4.28", "without_the_guest": "the glass relaxes to another state, at +0.04 eV on the searches' settings", "atoms_near": "B 0.85 -0.12 1.38; W 0.82 2.02 0.45; W 0.48 0.65 -2.08; W 0.09 -2.25 0.36; W 2.21 -0.53 -0.45; W -1.42 0.68 1.71; W -2.08 -0.95 -0.44; N -1.65 -0.13 -2.24; N -2.77 0.81 0.17; B 0.62 1.22 2.63; B -1.03 3.19 0.22"}, "highest_saddle": {"neighbours_Å": "B 1.68, W 2.02, W 2.08, W 2.22, W 2.35", "charge_e": -1.41, "cell's_moment_μB": {"with_the_guest": 0.0, "glass_alone": 0.0}, "wavenumbers_per_cm": "103, 464, 764", "partial_volume_Å³": 6.8, "estimated_change_at_a_relaxed_volume_eV": -0.08, "host's_largest_move_Å": "W 0.66", "without_the_guest": "the glass relaxes back", "atoms_near": "B -1.11 1.21 0.38; W -1.27 -1.33 0.84; B 0.78 -0.72 1.78; W 1.42 0.64 -1.37; W 0.94 1.50 1.33; W -0.39 -1.53 -1.75; N -0.70 0.39 -2.39; W 1.11 -2.64 0.48; W 0.20 3.09 -0.63; W -0.94 0.45 3.00; W -2.31 1.44 -1.63; W 3.09 -0.31 1.02"}, "total_energies_over_the_lowest_site's_on_the_searches'_settings_eV": {"an_even_sample_of_the_places": [["1 B, 6 W", 1.26], ["2 B, 5 W", 1.54], ["6 W", 1.75], ["1 B, 6 W", 2.53], ["1 B, 6 W", 2.25], ["1 B, 4 W", 2.81], ["1 N, 4 W", 2.43], ["1 N, 5 W", 3.52], ["1 N, 5 W", 3.86], ["1 N, 4 W", 4.56]], "one_period_of_the_chain": [{"from": "1 B, 5 W", "site_eV": 2.18, "jump_Å": 2.0, "through": "1 B, 4 W", "converged_saddle_eV": 3.16}, {"from": "1 B, 6 W", "site_eV": 2.53, "jump_Å": 0.4, "through": "1 B, 5 W", "top_eV": 2.17}, {"from": "1 B, 5 W", "site_eV": 2.2, "jump_Å": 0.9, "saddle": "none on the potential"}, {"from": "6 W", "site_eV": 2.47, "jump_Å": 0.9, "through": "5 W", "top_eV": 2.94}, {"from": "6 W", "site_eV": 2.84, "jump_Å": 2.0, "through": "5 W", "top_eV": 3.02}, {"from": "5 W", "site_eV": 1.36, "jump_Å": 0.0, "saddle": "none on the potential"}, {"from": "5 W", "site_eV": 1.33, "jump_Å": 0.3, "through": "5 W", "top_eV": 2.1}, {"from": "6 W", "site_eV": 2.14, "jump_Å": 1.6, "through": "6 W", "top_eV": 2.39}, {"from": "1 B, 6 W", "site_eV": 1.85, "jump_Å": 0.4, "through": "1 B, 7 W", "top_eV": 1.78}, {"from": "1 B, 6 W", "site_eV": 1.67, "jump_Å": 0.0, "through": "1 B, 6 W", "top_eV": 1.67}, {"from": "1 B, 6 W", "site_eV": 1.82, "jump_Å": 0.8, "through": "1 B, 4 W", "rough_path's_top_eV": 1.93}, {"from": "1 B, 5 W", "site_eV": 1.94, "jump_Å": 2.4, "through": "1 B, 5 W", "rough_path's_top_eV": 3.02}, {"from": "5 W", "site_eV": 2.25, "jump_Å": 0.1, "through": "5 W", "top_eV": 2.63}, {"from": "5 W", "site_eV": 2.64, "jump_Å": 1.1, "through": "5 W", "top_eV": 3.0}, {"from": "6 W", "site_eV": 1.43, "jump_Å": 2.0, "through": "5 W", "top_eV": 2.47}, {"from": "7 W", "site_eV": 0.67, "jump_Å": 1.3, "through": "5 W", "top_eV": 1.36}, {"from": "5 W", "site_eV": 1.08, "jump_Å": 2.8, "through": "1 B, 4 W", "rough_path's_top_eV": 1.62}, {"from": "6 W", "site_eV": 1.4, "jump_Å": 1.0, "saddle": "none on the potential"}, {"from": "1 B, 5 W", "site_eV": 1.84, "jump_Å": 2.1, "through": "1 B, 4 W", "top_eV": 2.85}, {"from": "1 B, 5 W", "site_eV": 1.69, "jump_Å": 0.2, "saddle": "none on the potential"}, {"from": "1 B, 5 W", "site_eV": 1.95, "jump_Å": 1.2, "through": "1 B, 5 W", "top_eV": 2.05}, {"from": "1 B, 5 W", "site_eV": 1.65, "jump_Å": 2.1, "through": "2 B, 4 W", "top_eV": 3.59}, {"from": "1 B, 4 W", "site_eV": 2.35, "jump_Å": 1.3, "through": "1 B, 4 W", "top_eV": 2.86}, {"from": "1 B, 4 W", "site_eV": 2.77, "jump_Å": 1.1, "through": "1 B, 5 W", "top_eV": 2.92}, {"from": "1 B, 5 W", "site_eV": 2.1, "jump_Å": 0.0, "through": "1 B, 5 W", "top_eV": 2.11}]}}}}, "doubts": ["Some of these results are doubtful; see the notes after them."], "notes_on_the_results": {"doubts": ["In cell 1, the guest at another site set off a fall of the glass's own, of 0.26 eV in r²SCAN on the searches' settings, so this cell isn't fully settled. Counted from that lower glass, the site was less deep. That glass's own saddles weren't calculated, so the activation energies are unsure by about as much as the fall.", "In cell 2, at the lowest site one of the host's B atoms has moved 4.1 Å, to another place. The search can miss lower sites of that sort, and the way to this one wasn't calculated.", "In cell 3, at the lowest site one of the host's B atoms has moved 4.3 Å, to another place. The search can miss lower sites of that sort, and the way to this one wasn't calculated."]}, "run_times": ["r²SCAN relaxation of the glass alone, in VASP, 3 runs (110 atoms): 374 to 596 s each on 16 vCPUs (AMD EPYC, Intel Xeon).", "a map of the guest's sites and hops on the learned potential PET-MAD-S 1.6, 3 runs (111 atoms): 4,140 to 7,174 s each on 32 vCPUs (AMD EPYC, Intel Xeon).", "r²SCAN single points, relaxations and vibrations at the guest's sites, in VASP, 6 runs (111 atoms): 766 to 3,027 s each on 32 vCPUs (AMD EPYC, Intel Xeon).", "final r²SCAN single point without spin, in VASP, 11 runs (110 to 111 atoms): 770 to 1,471 s each on 32 vCPUs (AMD EPYC, Intel Xeon).", "final r²SCAN single point with spin, in VASP, 3 runs (110 atoms): 1,458 to 3,373 s each on 32 vCPUs (AMD EPYC, Intel Xeon).", "r²SCAN single points with and without spin, in VASP, 8 runs (111 atoms): 365 to 646 s each on 16 vCPUs (AMD EPYC, Intel Xeon).", "final PBEsol single point without spin, in VASP, 11 runs (110 to 111 atoms): 347 to 580 s each on 32 vCPUs (AMD EPYC, Intel Xeon).", "final RPBE single point without spin, in VASP, 11 runs (110 to 111 atoms): 527 to 883 s each on 32 vCPUs (AMD EPYC, Intel Xeon).", "r²SCAN relaxation of the glass with its guest taken out, in VASP, 10 runs (110 atoms): 489 to 1,831 s each on 16 vCPUs (AMD EPYC, Intel Xeon).", "r²SCAN single points, saddles and vibrations along the guest's chains of hops, in VASP, 3 runs (111 atoms): 5,332 to 10,286 s each on 32 vCPUs (AMD EPYC, Intel Xeon).", "the guest in the host's atoms' places, on the learned potential PET-MAD-S 1.6, 3 runs (111 atoms): 1,256 to 2,372 s each on 32 vCPUs (AMD EPYC, Intel Xeon).", "r²SCAN single points of the guest's gas or crystal, in VASP (2 atoms): 66 s on 16 vCPUs (AMD EPYC).", "PBEsol single points of the guest's gas or crystal, in VASP (2 atoms): 42 s on 16 vCPUs (AMD EPYC).", "RPBE single points of the guest's gas or crystal, in VASP (2 atoms): 51 s on 16 vCPUs (AMD EPYC)."]}